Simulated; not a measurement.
{"formula": "K2CdSiO4", "space_group": "Pca2_1", "property": "effective masses", "method": {"name": "r²SCAN without spin–orbit coupling or phonons, as the bare bands' conductivity masses, averaged over each edge's carriers at 300 K", "program": "The DFT code and BoltzTraP2 26.3.1", "known_error": "We have no test on bands as narrow as its holes', whose masses depend strongly on the functional, and whose real carriers often hop as small polarons, while in our tests the electrons' masses of 12 semiconductors were 8% off HSE06's."}, "notes": ["A carrier's mass is the harmonic mean over directions.", "The distance to the next band is the least at one k-point, among the states within 0.1 eV of the edge.", "A density-of-states mass gives the effective density of states at 300 K, and can lie under the conductivity mass where a band isn't parabolic.", "Values are capped at 50 mₑ. A heavier mass is only rough, and the interpolation's noise can make it far too light.", "Coordinates of k are in the reciprocal axes of the conventional cell.", "The remaining notes are on the crystal's structure and ground state.", "The gap in r²SCAN is typically 20 to 30% too narrow, by our tests."], "values": {"electron_mass_mₑ": 0.48, "electron_masses_by_direction_mₑ": {"along a": 0.48, "along c": 0.48, "along b": 0.49}, "electron_density_of_states_mass_mₑ": 0.48, "effective_density_of_conduction_states_at_300_K_per_cm3": 8.3e+18, "conduction_bottom_at": "Γ", "distance_to_the_next_conduction_band_eV": 0.53, "hole_mass_mₑ": 16, "hole_masses_by_direction_mₑ": {"along b": 12, "along c": 12, "along a": "over 50"}, "hole_density_of_states_mass_mₑ": 12, "effective_density_of_valence_states_at_300_K_per_cm3": 1.1e+21, "valence_top_at": "zone-boundary point k = (0, 0.5, 0)", "distance_to_the_next_valence_band_eV": 0.0}, "structure": {"cell": {"a": 11.236, "b": 5.611, "c": 15.979}, "sites": [["K", "4a", 0.0089, 0.0162, 0], ["K", "4a", 0.0145, 0.5009, 0.3814], ["K", "4a", 0.2345, 0.5591, 0.7562], ["K", "4a", 0.2417, 0.0433, 0.6219], ["Cd", "4a", 0.0123, 0.5151, 0.1301], ["Cd", "4a", 0.243, 0.0413, 0.8776], ["Si", "4a", 0.0105, 0.0255, 0.251], ["Si", "4a", 0.233, 0.5195, 0.5093], ["O", "4a", -0.0068, 0.2649, 0.742], ["O", "4a", 0.0292, 0.8533, 0.6615], ["O", "4a", 0.0786, 0.8934, 0.8272], ["O", "4a", 0.1104, 0.3723, 0.5321], ["O", "4a", 0.1452, 0.1262, 0.2726], ["O", "4a", 0.184, 0.3454, 0.9509], ["O", "4a", 0.194, 0.7638, 0.4605], ["O", "4a", 0.1963, 0.5832, 0.0959]], "relaxed_in": "r²SCAN", "starting_structure": "a calculated one from the Materials Project"}, "ground_state": {"method": "r²SCAN", "program": "dft", "energy_above_hull_meV_per_atom": 1, "magnetic_order": "none"}, "notes_on_the_results": {"notes": ["Holes, whose edge lies at the zone-boundary point k = (0, 0.5, 0): 12.1 mₑ along b, 12.1 along c and 57 along a, with a harmonic mean of 16.5. Their density-of-states mass, with all bands and valleys, is 12.4 mₑ. At the edge's own wavevector, the next band lies 0.03 eV lower. Among the states within 0.1 eV of the edge, that vertical distance falls to zero."]}, "run_times": {"this_property": ["r²SCAN single point with band energies, 7 runs (64 atoms, 8 k-points): from 9 s (bands at 1 k-point) to 9.8 min (bands at 320 k-points) on 16 vCPUs, summing to 22 min.", "BoltzTraP2, band interpolation and Boltzmann transport (64 atoms, 24 bands, 296 irreducible k-points): 6 s on 4 vCPUs (AMD EPYC).", "Together these used 5.8 vCPU-hours."]}}